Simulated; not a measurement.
{"step": "AlHI* → AlH* + I*", "face": "NiAl(110)", "about": "Part of a network of reactions for the thermal atomic layer deposition of NiAl on itself. The slab was cut from the crystal at rev-vdW-DF2's lattice (a = 2.881 Å), and is 6.2 Å thick, with its lowest 50% of atoms held and Al and Ni outermost. In rev-vdW-DF2 it had the lowest surface energy of 8 endings of 5 low-index faces that aren't polar, each in its smallest cell, at chemical potentials midway between those of the film's equilibria with its two neighbouring solids. In rev-vdW-DF2's tests of this slab with Cl, CO and an adatom, a finer k-mesh than the energies' moved an energy of adsorption by up to 0.02 eV (1.2%), a wider cell (where the site was the same) by 0.01 eV (1.1%), and more held layers by 0.04 eV (2.9%), where the percentages are of those energies' mean size.", "method": "Plane-wave PAW DFT in our DFT code. rev-vdW-DF2 made the structures and vibrations, from starts that learned potentials proposed, and r²SCAN+rVV10, optB88-vdW and RPBE are single points on those structures. optB88-vdW is close kin to rev-vdW-DF2, so their agreement shows little, and RPBE has no dispersion, so it binds large fragments too weakly. A star marks what is adsorbed. Each fragment is alone in its cell on a clean face, where a film that grows is crowded and rough. Energies are electronic, with no zero-point energy unless they say so. The slab is Al32Ni32, with its lowest 32 atoms held, in a cell of 0.94 nm² by 22.5 Å, with a dipole correction. Its k-mesh is 2×2 shifted for structures and 3×3 for energies, which are extrapolated from a Gaussian smearing of 0.2 eV. Each energy had a search for lower electronic states. rev-vdW-DF2's also tested for a magnet, and the other methods have spin only where it found one. Wavenumbers are with the slab held still, so by the reduced mass the stretch of a bond to one of its atoms is too low, by up to about half where that atom is much the lighter. Reactants and products are each at their lowest found, and apart, from runs that aren't among those timed here. Atoms count as bonded within 1.22 times the sum of their covalent radii plus 0.1 Å, and hollows of different stacking aren't told apart.", "search": "The learned potential PET-MAD began 18 scans and 40 guesses with the bonds half made, and refined the lowest, which it also tried at 24 other places. Another learned potential climbed from 32 copies of the lowest tops. DFT tried 2 of the lowest paths, and a lower one may exist. Moves between sites and conformers are taken to be faster than the step. One calculator jumped between all these structures, which is the likely cause of any warning on its trajectory's energy.", "known_errors": ["Against 15 barriers of small molecules on Ru, Rh, Ir and NiAl, derived from measurements (three are those of functionals that match molecular beams, one of them RPBE), the mean absolute error was 0.41 eV (46% of the mean size) in rev-vdW-DF2, 0.50 (55%) in r²SCAN+rVV10, 0.35 (39%) in optB88-vdW and 0.16 (18%) in RPBE. On average rev-vdW-DF2 put the 7 from the gas 0.56 eV (77%) too low, the 5 splittings on the surface 0.29 eV (31%) too low and the 3 recombinations 0.28 eV (22%) too high. In rev-vdW-DF2, 29 differences between them of over 0.2 eV (0.87 on average) were 58% off, and 86% had the right sign. So rev-vdW-DF2 missed our pass mark (0.2 eV and 25%, with differences under 50% off and 85% right in sign). RPBE met it. Trends between faces are barely tested. No measured case had a halogen, a precursor or a large ligand, or was on Mo or a silicide.", "In all 26 whole reactions that were checked against tabulated enthalpies (of metal halides, carbonyls and RuO₄), all four methods put the way from the gaseous precursor to the film too far uphill, by a mean 1.6 to 1.9 eV a molecule (47% to 57% of the mean size). Their spread doesn't show this error, and how it's shared among the steps is unknown.", "A random 162 steps were searched again on PET-MAD alone, about three times as hard and from another seed. In rev-vdW-DF2 its top was over 0.1 eV lower (about 14% of a typical barrier) in 24, and that much higher in 11. Only 10 of the lower ones were converged saddles that lead to the products, and those were at most 0.5 eV lower.", "As a test of the program alone, VASP made r²SCAN+rVV10 single points on the same structures for 1099 steps of smaller fragments without spin. Its barriers differed from our DFT code's by a mean 0.004 eV (0.6% of their mean size), and by at most 0.03."], "outcome": "The top is a saddle that was converged on DFT's forces, with a negative curvature along its mode. DFT relaxations from its two sides gave the structures before and after it. Those could stop at 0.05 eV/Å, so either may be a shelf and no true minimum.", "top_above_the_reactants_eV": {"rev-vdW-DF2": 0.2, "r²SCAN+rVV10": 0.31, "optB88-vdW": 0.18, "RPBE": 0.39, "range": "0.21 eV, 78% of their mean size (0.13 eV without RPBE)"}, "reaction_energy_eV": {"rev-vdW-DF2": 0.02, "r²SCAN+rVV10": 0.02, "optB88-vdW": 0.05, "RPBE": 0.29, "range": "0.27 eV, of values near zero (0.03 eV without RPBE)", "signs": "too near zero to tell"}, "rates": {"about": "By transition-state theory, at kT/h over the highest in free energy of the top and the two sides, with no tunnelling, diffusion or count of equivalent paths. Where two fragments meet, a constant is per site, and is to be multiplied by both coverages. The adsorbate's atoms vibrate harmonically on a rigid slab, with imaginary modes and those under 50 cm⁻¹ raised to that, which understates the entropy of what is loosely bound.", "°C": [200, 300, 400], "forward": {"rev-vdW-DF2_zero_point_change_to_the_top_eV": -0.01, "rev-vdW-DF2_prefactor_over_the_top_at_300_°C_per_s": "2.6e+12", "log10_rate_constant_per_s": {"rev-vdW-DF2": [10.4, 10.7, 11.0], "r²SCAN+rVV10": [9.2, 9.8, 10.2], "optB88-vdW": [10.7, 11.0, 11.2], "RPBE": [8.4, 9.1, 9.6], "range": [2.3, 1.9, 1.6], "range_without_RPBE": [1.5, 1.2, 1.0]}}, "backward": {"rev-vdW-DF2_zero_point_change_to_the_top_eV": 0.0, "rev-vdW-DF2_prefactor_over_the_top_at_300_°C_per_s": "1.7e+12", "log10_rate_constant_per_s": {"rev-vdW-DF2": [10.2, 10.6, 10.8], "r²SCAN+rVV10": [9.1, 9.7, 10.0], "optB88-vdW": [10.9, 11.1, 11.3], "RPBE": [11.1, 11.3, 11.4], "range": [2.0, 1.6, 1.4], "range_without_RPBE": [1.8, 1.4, 1.3]}}}, "in_rev-vdW-DF2": {"apart": {"AlHI*": "Al to 2 Al and 2 Ni; H to 1 Ni", "AlH*": "Al to 2 Al and 2 Ni", "I*": "I to 2 Al and 2 Ni"}, "along_the_path": {"before": {"eV_against_the_top_on_the_structures_mesh": -0.03, "parting_Al1–I3_Å": 2.67, "bonded": "Al to 2 Al and 2 Ni; I to 1 Al"}, "top": {"eV_against_the_top_on_the_structures_mesh": 0.0, "parting_Al1–I3_Å": 2.85, "bonded": "Al to 2 Al and 2 Ni; I to 1 Al"}, "after": {"eV_against_the_top_on_the_structures_mesh": -0.18, "parting_Al1–I3_Å": 3.92, "bonded": "Al to 2 Al and 2 Ni; I to 2 Al and 2 Ni"}}, "at_the_top": {"bonds_to_the_slab_Å": {"Al1–Ni(s)": [2.4, 2.45], "Al1–Al(s)": [2.77, 2.92], "I3–Al(s)": [2.85]}, "own_bonds_Å": {"Al1–H2": 1.59, "Al1–I3": 2.85}, "bader_charge_e": 0.38, "bader_charges_e": {"Al1": 1.66, "H2": -0.68, "I3": -0.6}, "work_function_eV": {"clean": 4.89, "with_it": 4.93}, "d_band_centre_of_the_bonded_atoms_when_clean_eV": -1.53, "largest_move_of_a_slab_atom_Å": 0.1, "wavenumbers_cm-1": "14i 23 83 114 188 276 376 492 1870", "structure_Å": "Al1 0.00 0.00 1.86; H2 -0.49 0.44 3.30; I3 2.00 -1.88 2.64; Al(s) -1.77 1.35 -0.04; Al(s) 1.69 -1.06 -0.07; Ni(s) 0.74 1.25 -0.11; Ni(s) -0.86 -0.99 -0.16"}}, "run_times": ["a search for a fragment's poses with the learned potential PET-MAD (67 atoms): 148 s on 16 vCPUs (AMD EPYC).", "a search for a step's saddles with the learned potential PET-MAD (67 atoms): 533 s on 16 vCPUs (AMD EPYC).", "rev-vdW-DF2 search for a saddle and its ends in our DFT code, with the learned potential PET-MAD choosing the steps, 2 runs (67 atoms): 249 to 302 s each on 16 vCPUs (AMD EPYC).", "rev-vdW-DF2 relaxation of a slab in our DFT code (64 atoms): 23 s on 16 vCPUs (AMD EPYC).", "rev-vdW-DF2 single point on a slab in our DFT code, with a search for lower electronic states, 3 runs (64 to 67 atoms): 11 to 176 s each on 16 vCPUs (AMD EPYC).", "r²SCAN+rVV10 single point on a slab in our DFT code, with a search for lower electronic states, 2 runs (64 to 67 atoms): 71 to 142 s each on 16 vCPUs (AMD EPYC).", "optB88-vdW single point on a slab in our DFT code, with a search for lower electronic states, 2 runs (64 to 67 atoms): 18 to 35 s each on 16 vCPUs (AMD EPYC).", "RPBE single point on a slab in our DFT code, with a search for lower electronic states, 2 runs (64 to 67 atoms): 17 to 32 s each on 16 vCPUs (AMD EPYC).", "searches for saddles and their ends with a learned potential, and not DFT (67 atoms): 10 s on one shared H100.", "rev-vdW-DF2 force constants of an adsorbate by finite differences in our DFT code (67 atoms): 186 s on 16 vCPUs (AMD EPYC)."]}